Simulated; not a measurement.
{"formula": "LaPS", "space_group": "Pnma", "property": "plasma frequency and Fermi velocity", "method": {"name": "r²SCAN", "program": "The DFT code and BoltzTraP2 26.3.1", "known_error": "In our tests on 28 metals, its plasma frequencies missed the measured ones by 13% in the median and were mostly too high, most of all in the magnets Fe and FeSn, at 1.7 and 2.6 times the measured."}, "notes": ["The remaining notes are on the crystal's structure and ground state.", "A crystal with this formula and space group has been made, but this one began from another, predicted structure, and needn't have the same arrangement of atoms."], "caution": "Some of these results are doubtful; see the notes after them.", "structure": {"cell": {"a": 17.561, "b": 3.849, "c": 4.075}, "sites": [["La", "4c", 0.1427, 0.25, 0.2129], ["P", "4c", 0.0042, 0.25, 0.67], ["S", "4c", 0.3143, 0.25, 0.2162]], "relaxed_in": "r²SCAN", "starting_structure": "a guess, made by putting other elements into another crystal's structure, and relaxing or resizing it with learned potentials"}, "values": {"plasma_frequency_eV": null, "rms_fermi_velocity_1e5_m_per_s": null, "resistivity_times_mean_free_path_1e-16_ohm_m2": null}, "ground_state": {"method": "r²SCAN", "program": "dft", "energy_above_hull_meV_per_atom": 62, "magnetic_order": "none"}, "notes_on_the_results": {"notes": ["The sums over the Fermi surface are at 300 K, without spin–orbit coupling. The plasma frequency is Drude's, unscreened. All electrons are taken to have one mean free path λ, which isn't calculated. Correlations that make electrons heavier are left out. The figures below failed a check, so they are only a guide, and aren't given as values.", "The plasma frequency is 0.62 eV along b, 0.36 along c and 0.07 along a, with a root mean square of 0.41. The root-mean-square velocity is 5.84 × 10⁵ m/s. On their own k-mesh, these sums have 0.004 states per eV and atom at the Fermi level.", "The resistivity times λ is 882 × 10⁻¹⁶ Ω m² along b, 1900 along c and 39000 along a, with a harmonic mean of 1800. A product of over 999 isn't given as a value, since it is only rough, and the k-mesh's noise can make it far too low.", "With under 0.02 states per eV and atom at the Fermi level the sums are unsure, since the k-meshes may miss or misjudge such small pockets of carriers. The valence and conduction bands overlap by next to nothing, if at all, so the number of carriers depends strongly on the temperature.", "These figures aren't settled: between the two densest k-meshes that were used, the lowest, the middle and the highest plasma frequency differ by 0.02, 0.07 and 0.11 eV, and their root mean square by 18%.", "A plasma frequency under 0.2 eV may be mostly the k-mesh's noise.", "A check of the slopes at some points suggests that the interpolation makes the plasma frequency about 6% too low.", "The remaining notes are on the crystal's structure and ground state.", "The crystal lies 62 meV per atom above another structure of this formula, one from the Materials Project in space group Pnma too but with its atoms arranged differently.", "The ground state's bands, in r²SCAN, touch or overlap only slightly, and that functional can close a real gap."]}, "run_times": {"this_property": ["r²SCAN single point with band energies, 24 runs (12 atoms, 84 k-points): from 8 s (bands at 68 k-points) to 52 s (bands at 1,654 k-points) on 16 vCPUs (AMD EPYC), summing to 14 min.", "BoltzTraP2, band interpolation and Boltzmann transport, 5 runs (12 atoms, 6 bands): from 3 s (68 irreducible k-points) to 42 s (2,400 irreducible k-points) on 4 vCPUs (AMD EPYC), summing to 61 s.", "BoltzTraP2, band interpolation and Boltzmann transport, 2 runs (12 atoms, 6 bands): 2.2 min (6,475 irreducible k-points) and 11 min (13,230 irreducible k-points) on 32 vCPUs.", "Together these used 11 vCPU-hours."]}}